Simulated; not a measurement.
{"formula": "Y4Rh3Pd", "space_group": "P4/mmm", "property": "plasma frequency and Fermi velocity", "method": {"name": "r²SCAN", "program": "The DFT code and BoltzTraP2 26.3.1", "known_error": "In our tests on 28 metals, its plasma frequencies missed the measured ones by 13% in the median and were mostly too high, most of all in the magnets Fe and FeSn, at 1.7 and 2.6 times the measured."}, "notes": ["BoltzTraP2 interpolated the bands from 770 irreducible k-points. The sums over the Fermi surface are at 300 K, without spin–orbit coupling. The plasma frequency is Drude's, unscreened. All electrons are taken to have one mean free path λ, which isn't calculated. Correlations that make electrons heavier are left out."], "structure": {"cell": {"a": 4.846, "c": 6.913}, "sites": [["Y", "4i", 0, 0.5, 0.2467], ["Rh", "1a", 0, 0, 0], ["Rh", "1b", 0, 0, 0.5], ["Rh", "1c", 0.5, 0.5, 0], ["Pd", "1d", 0.5, 0.5, 0.5]], "relaxed_in": "r²SCAN", "starting_structure": "a calculated one from the Alexandria database"}, "values": {"plasma_frequency_eV": 4.63, "rms_fermi_velocity_1e5_m_per_s": 5.72, "resistivity_times_mean_free_path_1e-16_ohm_m2": 14.8, "lowest_plasma_frequency_eV": 4.53, "highest_plasma_frequency_eV": 4.83, "resistivity_times_mean_free_path_along_best_axis_1e-16_ohm_m2": 13.3, "resistivity_times_mean_free_path_along_worst_axis_1e-16_ohm_m2": 15.7}, "ground_state": {"method": "r²SCAN", "program": "dft", "energy_above_hull_meV_per_atom": 10, "magnetic_order": "none"}, "notes_on_the_results": {"notes": ["The plasma frequency is 4.53 eV in the ab plane and 4.83 along c, with a root mean square of 4.63. On their own k-mesh, these sums have 0.51 states per eV and atom at the Fermi level.", "The resistivity times λ is 15.7 × 10⁻¹⁶ Ω m² in the ab plane and 13.3 along c, with a harmonic mean of 14.8."]}, "run_times": {"this_property": ["r²SCAN single point with band energies, 2 runs (8 atoms, 256 k-points): 16 s (bands at 60 k-points) and 19 s (bands at 135 k-points) on 4 vCPUs (AMD EPYC).", "r²SCAN single point with band energies, 5 runs (8 atoms, 256 k-points): from 8 s (bands at 320 k-points) to 20 s (bands at 770 k-points) on 16 vCPUs (AMD EPYC), summing to 59 s.", "BoltzTraP2, band interpolation and Boltzmann transport, 4 runs (8 atoms, 6 bands): from 6 s (60 irreducible k-points) to 9 s (770 irreducible k-points) on 4 vCPUs (AMD EPYC), summing to 28 s.", "Together these used 20 vCPU-minutes."]}}